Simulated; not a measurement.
{"formula": "CrSnIrO6", "space_group": "P4_2nm", "property": "lattice thermal conductivity", "of": {"temperature_K": 300}, "method": {"name": "the phonons' Boltzmann equation with three-phonon, four-phonon and isotope scattering but none by spins, and wave-like tunnelling between branches, on forces from r²SCAN+U", "program": "The DFT code, phono3py 4.13 and FourPhonon 1.3, with our own scripts for the force constants", "known_error": "In our test of r²SCAN near 300 K on 44 crystals that are bonded in three dimensions, it lay typically 13% above single crystals' measured values and 50% above polycrystals', and one in ten was off by a factor of 2. None of those was a metal or a magnet, or held hydrogen."}, "notes": ["The conductivity is a mean over directions, for the perfect lattice as it is at 0 K, whether or not that survives to this temperature.", "The force constants were fitted to the forces in 78 randomly displaced supercells, without the long-range forces of Born charges, for which the crystal's gap in r²SCAN+U is too narrow.", "The forces are those of the ferrimagnetic state that was calculated, at 0 K. Heat that the spins carry is left out, and so is their scattering of phonons. That scattering would lower the lattice's part, above all where the spins are disordered. In our test at 300 K, MnF₂, MnO and MnTe, and NiO and Fe₂O₃ with a U, came out at 0.7 to 1.4 times their measured conductivities, but Cr₂O₃ at 3.4 times.", "The strongest bonds set the cubic forces' share, which says little of a loosely held atom.", "The carriers' medians are weighted by the heat that each mode carries, and that of the free path needn't be the product of the other two. These medians follow whichever modes still carry the heat, so more scattering can raise them.", "Branches are counted from the lowest at each wavevector.", "The phonons' mesh has 405 wavevectors, and a listed mode's share of the heat is that of all its equivalent wavevectors together. The modes nearest Γ also stand for the longer waves that the mesh misses, so their shares, and those of the lowest frequencies, depend on the mesh.", "Tunnelling between branches is in the conductivity, and is left out of the shares of the heat and of the medians.", "The grains' walls are taken to scatter every phonon. The values by axis within one grain include tunnelling.", "The crystal is taken as perfectly ordered, and any mixing of its elements on one kind of site, as in a solid solution, would usually lower the conductivity, and greatly if their masses differ widely.", "The heat capacity and the diffusivity too are the vibrations' alone.", "Wavevectors q are in the reciprocal axes of the conventional cell.", "The values leave out spin–orbit coupling.", "The remaining notes are on the crystal's structure and ground state.", "The magnetic orders were compared without spin–orbit coupling, which is strong on Ir, and can change which is lowest.", "r²SCAN+U can choose the wrong magnetic order, or give one to a crystal that really has none."], "caution": "The crystal's structure or ground state is in some doubt; see the notes after the results.", "structure": {"cell": {"a": 4.579, "c": 9.359}, "sites": [["Cr", "2a", 0, 0, 0], ["Sn", "2a", 0, 0, 0.3311], ["Ir", "2a", 0, 0, 0.6648], ["O", "4c", 0.1847, 0.1847, 0.8332], ["O", "4c", 0.1966, 0.1966, 0.5036], ["O", "4c", 0.1998, 0.1998, 0.1601]], "relaxed_in": "r²SCAN+U (U = 1 eV on Cr)", "starting_structure": "a calculated one from the Alexandria database"}, "values": {"conductivity_W_per_m_K": 33, "conductivity_by_axis_W_per_m_K": {"a": 30, "b": 30, "c": 38}, "isotopically_pure_conductivity_W_per_m_K": 33, "conductivity_in_100_nm_grains_W_per_m_K": 14, "conductivity_by_axis_within_one_100_nm_grain_W_per_m_K": {"a": 14, "b": 14, "c": 14}, "frequency_below_which_heat_is_carried_in_100_nm_grains_cm-1": {"50%": 108, "90%": 223}, "percent_of_heat_by_the_lowest_three_branches_in_100_nm_grains": 57, "lattice_thermal_diffusivity_mm2_per_s": 12, "isochoric_heat_capacity_MJ_per_m3_K": 2.73, "heat_carriers": {"median_free_path_nm": 140, "median_speed_km_per_s": 3.6, "median_lifetime_ps": 33, "percent_of_heat_capacity_that_carries_half_the_heat": 1.1}, "frequency_below_which_heat_is_carried_cm-1": {"50%": 79, "90%": 159}, "percent_of_heat_by_frequency_cm-1": {"0 to 50": 23, "50 to 75": 25, "75 to 100": 19, "100 to 125": 14, "125 to 150": 8, "150 to 175": 4, "175 to 200": 2, "200 to 225": 2, "over 225": 4}, "percent_of_heat_by_branch": {"1": 32, "2": 19, "3": 23, "4": 5, "5": 8, "6": 2, "7 to 54": 10}, "modes_that_carry_the_most_heat": [{"branch": 3, "at": "q = (1/9, 0, 1/5)", "equivalent_wavevectors": 8, "frequency_cm-1": 74, "speed_km_per_s": 6.8, "lifetime_ps": 58, "percent_of_heat": 5.4}, {"branch": 3, "at": "q = (0, 0, 1/5)", "equivalent_wavevectors": 2, "frequency_cm-1": 55, "speed_km_per_s": 7.6, "lifetime_ps": 160, "percent_of_heat": 4.9}, {"branch": 1, "at": "q = (1/9, 0, 0)", "equivalent_wavevectors": 4, "frequency_cm-1": 31, "speed_km_per_s": 3.8, "lifetime_ps": 210, "percent_of_heat": 3.8}, {"branch": 3, "at": "q = (1/9, 0, 0)", "equivalent_wavevectors": 4, "frequency_cm-1": 48, "speed_km_per_s": 5.8, "lifetime_ps": 81, "percent_of_heat": 3.5}, {"branch": 1, "at": "q = (1/9, 0, 1/5)", "equivalent_wavevectors": 8, "frequency_cm-1": 39, "speed_km_per_s": 3.5, "lifetime_ps": 120, "percent_of_heat": 3.0}, {"branch": 1, "at": "q = (1/9, 1/9, 1/5)", "equivalent_wavevectors": 8, "frequency_cm-1": 38, "speed_km_per_s": 3.2, "lifetime_ps": 130, "percent_of_heat": 2.4}, {"branch": 1, "at": "q = (2/9, 1/9, 1/5)", "equivalent_wavevectors": 16, "frequency_cm-1": 60, "speed_km_per_s": 4.0, "lifetime_ps": 46, "percent_of_heat": 2.2}, {"branch": 5, "at": "q = (1/9, 0, 2/5)", "equivalent_wavevectors": 8, "frequency_cm-1": 118, "speed_km_per_s": 6.6, "lifetime_ps": 30, "percent_of_heat": 2.0}], "heat_capacity_weighted_anharmonic_linewidth_percent_of_frequency": 0.62, "cubic_forces_at_classical_thermal_displacements_percent_of_harmonic": 13, "four_phonon_percent_of_heat_carrying_phonons_scattering": 2, "tunnelling_percent_of_conductivity": 1}, "ground_state": {"method": "r²SCAN+U", "program": "dft", "energy_above_hull_meV_per_atom": 43, "magnetic_order": "ferrimagnetic"}, "notes_on_the_results": {"notes": ["The conductivity would be 2% higher without four-phonon scattering, and unchanged in the relaxation-time approximation.", "Our own correction for the longest sound waves, which phono3py's mesh samples poorly, gives 14% of the conductivity.", "By the fitted force constants, the lowest optical mode at Γ is 111 cm⁻¹, moving the atoms mostly perpendicular to c, with 51% of its kinetic energy on Sn and 42% on Ir; and the lowest mode of the waves that double the cell, at Z, is 65 cm⁻¹, moving the atoms mostly perpendicular to c, with 41% of its kinetic energy on Ir, 33% on Sn and 17% on O. A mode can be low because its atoms are heavy, so these shares needn't show which atom is held most loosely.", "A separate calculation of its harmonic spectrum, by frozen waves, found no imaginary mode at its own wavevectors.", "The remaining notes are on the crystal's structure and ground state.", "The crystal has moments on Ir, which has no U, and in our tests on such compounds so narrow a gap in r²SCAN+U was typically a seventh of HSE06's."]}, "run_times": {"this_property": ["Drawing of randomly displaced supercells: 3 s on 4 vCPUs (AMD EPYC).", "r²SCAN+U single point, 82 runs (spin-polarised): from 55 s (54 atoms, 36 k-points) to 5.5 min (90 atoms, 4×4×4 k-mesh) on 16 vCPUs (AMD EPYC), summing to 3.1 h.", "phono3py and FourPhonon, phonon Boltzmann transport with three-phonon scattering and randomly sampled four-phonon processes, after a fit of force constants to given forces (18 atoms, 405 three-phonon q-points): 3.9 min on 16 vCPUs (AMD EPYC).", "Together these used 50 vCPU-hours."]}}